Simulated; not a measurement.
{"formula": "Eu2PdZn", "space_group": "Pmc2_1", "property": "Mössbauer parameters", "of": {"nucleus": "151Eu"}, "method": {"name": "r²SCAN", "program": "dft", "known_error": "In our tests its isomer shifts missed 26 measured ones by 1.3 mm/s on average, of a range of 14."}, "notes": ["The parameters are for atoms at rest. Velocities are for the γ ray of 21.54 keV. The coupling is eQVzz, for the ground level's tabulated quadrupole moment Q of +903 mb (Stone, IAEA, INDC(NDS)-0833, 2021). A site's number counts its element's sites in the structure's order.", "The isomer shift is against EuF₃, from the density at the nucleus by a straight line that is fitted to the measured shifts of 26 sites. It spreads the shifts of Eu(II) about half as widely again as they are measured. For Eu(III) it has held only in oxides and a fluoride. Beside Cl and Br, r²SCAN left that ion partly divalent, and its shift 4 mm/s too low. We haven't compared this nucleus's calculated couplings with measured ones.", "Spin–orbit coupling is left out, which can move the gradients at and beside Eu. In our tests it moved some heavy elements' by next to nothing, and Bi's in Bi₂Se₃ by over half.", "The gradients are those of the magnetic state, whose order, uneven filling of the orbitals or slight distortion can give a site a gradient or an asymmetry that the structure's symmetry forbids.", "In a metal, Eu that is really trivalent or of intermediate valence can come out too nearly divalent, with a shift that is several mm/s too low.", "Where the asymmetry is near 1, the signs and Vzz's axis say little.", "The remaining notes are on the crystal's structure and ground state.", "r²SCAN puts Eu's filled 4f levels too high, which narrows the gap of a compound of divalent Eu or closes it, and its volume can be 5% too small.", "r²SCAN can choose the wrong magnetic order in a metal."], "values": {"sites": {"Eu1": {"isomer_shift_mm_per_s": -6.3, "quadrupole_coupling_mm_per_s": -9.6, "Vzz_1e21_V_per_m2": -7.64, "asymmetry": 0.45, "Vzz_axis": "at 15° to its shortest bond (to Pd)"}, "Eu2": {"isomer_shift_mm_per_s": -6.0, "quadrupole_coupling_mm_per_s": 10.28, "Vzz_1e21_V_per_m2": 8.18, "asymmetry": 0.92, "Vzz_axis": "towards a neighbouring Zn"}}, "mean_isomer_shift_mm_per_s": -6.1}, "structure": {"cell": {"a": 4.413, "b": 5.99, "c": 7.962}, "sites": [["Eu", "2a", 0, 0.1345, 0], ["Eu", "2b", 0.5, 0.381, 0.3579], ["Pd", "2a", 0, 0.3516, 0.6468], ["Zn", "2b", 0.5, 0.1345, 0.708]], "relaxed_in": "r²SCAN", "starting_structure": "a guess, made by putting other elements into another crystal's structure, and relaxing or resizing it with learned potentials"}, "ground_state": {"method": "r²SCAN", "program": "dft", "energy_above_hull_meV_per_atom": 0, "magnetic_order": "ferromagnetic"}, "notes_on_the_results": {"notes": ["No hyperfine field is given, since in our tests at Eu and Gd its contact part was 3 to 8 times the whole measured field."]}, "run_times": {"this_property": ["r²SCAN single point with electric field gradients, 2 runs (8 atoms, spin-polarised): 3.2 min (864 k-points) and 6.5 min (1,936 k-points) on 16 vCPUs (Intel Xeon)."]}}